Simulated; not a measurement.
{"formula": "C3HAg2N3O3", "space_group": "C2/c", "property": "Bader charges", "method": {"name": "r²SCAN+rVV10, with Bader's analysis of the density", "program": "our DFT code", "known_error": "In our tests on over 100 crystals, our DFT code's and VASP's mean charges of an element differed by 0.01 e in the median, and by about 0.3 e at most, in perchlorates, where our DFT code's match a calculation with all the electrons."}, "notes": ["Sites are numbered by element in the order of the structure's list, and are given only where an element's atoms differ by 0.05 e or more.", "A Bader charge is not an oxidation state: in a salt it's usually smaller, and in an alloy it also counts how the atoms share the space.", "Our own script averages the atoms' charges, and gives any maximum of the density on a bond between two like atoms of a non-metal or metalloid to those atoms.", "The remaining notes are on the crystal's structure and ground state.", "r²SCAN+rVV10 puts Cu's and Ag's filled d levels too high, so such a compound's gap is typically 0.6 to 1.1 eV too narrow, and can close."], "structure": {"cell": {"a": 12.666, "b": 12.972, "c": 6.404, "beta": 96.44}, "sites": [["Ag", "4a", 0, 0, 0], ["Ag", "4e", 0, 0.1807, 0.25], ["Ag", "8f", 0.0625, 0.4135, 0.5767], ["C", "8f", 0.1609, 0.1602, 0.6597], ["C", "8f", 0.1679, 0.3746, 0.1539], ["C", "8f", 0.2185, 0.0103, 0.2296], ["O", "8f", 0.083, 0.336, 0.0679], ["O", "8f", 0.0973, 0.2245, 0.5727], ["O", "8f", 0.199, 0.1043, 0.2126], ["N", "8f", 0.1423, 0.0581, 0.651], ["N", "8f", 0.1851, 0.4766, 0.1759], ["N", "8f", 0.246, 0.3078, 0.2323], ["H", "8f", 0.2318, 0.2296, 0.2235]], "relaxed_in": "r²SCAN+rVV10", "starting_structure": "a measured one from the Crystallography Open Database"}, "values": {"mean_charges_e": {"Ag": 0.62, "C": 1.95, "O": -1.25, "N": -1.31, "H": 0.55}, "charges_of_unlike_sites_e": {"Ag1": 0.56, "Ag2": 0.69, "Ag3": 0.63, "C1": 1.99, "C2": 1.95, "C3": 1.91, "N1": -1.29, "N2": -1.27, "N3": -1.36}, "mean_basin_volumes_Å3": {"Ag": 19.1, "C": 3.9, "O": 14.4, "N": 11.9, "H": 1.9}}, "ground_state": {"method": "r²SCAN+rVV10", "program": "our DFT code", "energy_above_hull_meV_per_atom": 67, "magnetic_order": "none"}, "run_times": {"this_property": ["Our DFT code, r²SCAN+rVV10 single point with Bader charges (48 atoms, 80 k-points): 47 s on 16 vCPUs (AMD EPYC)."]}}